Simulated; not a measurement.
{"series": "Responses to fields and strains: Hf0.5Zr0.5O2, in a cell of 32 formula units, as a (001) film", "what_changes": "the strain", "about": "These values are gathered from the members' own records, and the series may have further members that aren't given here. A pair of members is compared in the methods that have both. The methods disagree on it if two put it in opposite orders, each by more than any stated margin, and it's otherwise too close to tell if one is within that margin. Signs are counted likewise. A percentage is null where the mean size is within the margin. Agreement between methods doesn't show that they're right.", "quantities": [{"quantity": "the polar phase's static permittivity normal to the film", "methods_and_checks": ["DFT, for one domain at 0 K, from structures that the learned potential PET-MAD proposed. Each functional has its own relaxations. Against measurements, the static permittivity of stress-free cells in r²SCAN+rVV10 had errors of −31 to +145% (8 values) in HfO2 and its alloys and −11 to +27% (6 values) in ZrO2 and its alloys."], "members": [{"member": "-3%", "r²SCAN+rVV10": 22.8, "r²SCAN": 23.2, "PBEsol": 23.5, "LDA": 22.3}, {"member": "-2%", "r²SCAN+rVV10": 22.9, "r²SCAN": 23.4, "PBEsol": 23.7, "LDA": 22.4}, {"member": "-1%", "r²SCAN+rVV10": 23.2, "r²SCAN": 23.9, "PBEsol": 24.0, "LDA": 22.6}, {"member": "0%", "r²SCAN+rVV10": 23.8, "r²SCAN": 24.6, "PBEsol": 24.6, "LDA": 23.0}, {"member": "1%", "r²SCAN+rVV10": 24.6, "r²SCAN": 25.5, "PBEsol": 25.5, "LDA": 23.7}, {"member": "2%", "r²SCAN+rVV10": 25.7, "r²SCAN": 26.9, "PBEsol": 26.7, "LDA": 24.6}, {"member": "3%", "r²SCAN+rVV10": 27.3, "r²SCAN": 29.2, "PBEsol": 28.4, "LDA": 25.8}], "agreement": {"margin": 0.3, "all methods": {"on_each_member's_sign": {"agree": 7, "disagree": 0}, "on_each_pair's_order": {"agree": 18, "disagree": 0, "too_close_to_tell": 3}}, "r²SCAN against r²SCAN+rVV10": {"on_each_member's_sign": {"agree": 7, "disagree": 0}, "on_each_pair's_order": {"agree": 19, "disagree": 0, "too_close_to_tell": 2}, "mean_difference": 0.914, "mean_absolute_difference_as_percent_of_the_mean_size": 3.8, "mean_absolute_difference_in_changes_between_members_as_percent_of_their_mean_size": 29.8}, "PBEsol against r²SCAN+rVV10": {"on_each_member's_sign": {"agree": 7, "disagree": 0}, "on_each_pair's_order": {"agree": 19, "disagree": 0, "too_close_to_tell": 2}, "mean_difference": 0.871, "mean_absolute_difference_as_percent_of_the_mean_size": 3.6, "mean_absolute_difference_in_changes_between_members_as_percent_of_their_mean_size": 8.3}, "LDA against r²SCAN+rVV10": {"on_each_member's_sign": {"agree": 7, "disagree": 0}, "on_each_pair's_order": {"agree": 18, "disagree": 0, "too_close_to_tell": 3}, "mean_difference": -0.843, "mean_absolute_difference_as_percent_of_the_mean_size": 3.5, "mean_absolute_difference_in_changes_between_members_as_percent_of_their_mean_size": 22.0}}}, {"quantity": "the polar phase's e33, in C/m²", "methods_and_checks": ["DFT, for one domain at 0 K, from structures that the learned potential PET-MAD proposed. Each functional has its own relaxations. Signs are for an axis along the polarisation, as counted from the fluorite structure. This quantity wasn't checked against measurements in HfO2 or ZrO2."], "members": [{"member": "-3%", "r²SCAN+rVV10": -0.55, "r²SCAN": -0.34, "PBEsol": -0.47, "LDA": -0.73}, {"member": "-2%", "r²SCAN+rVV10": -0.9, "r²SCAN": -0.71, "PBEsol": -0.82, "LDA": -1.05}, {"member": "-1%", "r²SCAN+rVV10": -1.21, "r²SCAN": -1.04, "PBEsol": -1.14, "LDA": -1.34}, {"member": "0%", "r²SCAN+rVV10": -1.52, "r²SCAN": -1.38, "PBEsol": -1.44, "LDA": -1.61}, {"member": "1%", "r²SCAN+rVV10": -1.83, "r²SCAN": -1.72, "PBEsol": -1.75, "LDA": -1.89}, {"member": "2%", "r²SCAN+rVV10": -2.15, "r²SCAN": -2.11, "PBEsol": -2.08, "LDA": -2.17}, {"member": "3%", "r²SCAN+rVV10": -2.53, "r²SCAN": -2.67, "PBEsol": -2.46, "LDA": -2.49}], "agreement": {"margin": 0.015, "all methods": {"on_each_member's_sign": {"agree": 7, "disagree": 0}, "on_each_pair's_order": {"agree": 21, "disagree": 0}}, "r²SCAN against r²SCAN+rVV10": {"on_each_member's_sign": {"agree": 7, "disagree": 0}, "on_each_pair's_order": {"agree": 21, "disagree": 0}, "mean_difference": 0.103, "mean_absolute_difference_as_percent_of_the_mean_size": 9.4, "mean_absolute_difference_in_changes_between_members_as_percent_of_their_mean_size": 15.6}, "PBEsol against r²SCAN+rVV10": {"on_each_member's_sign": {"agree": 7, "disagree": 0}, "on_each_pair's_order": {"agree": 21, "disagree": 0}, "mean_difference": 0.0757, "mean_absolute_difference_as_percent_of_the_mean_size": 5.0, "mean_absolute_difference_in_changes_between_members_as_percent_of_their_mean_size": 0.7}, "LDA against r²SCAN+rVV10": {"on_each_member's_sign": {"agree": 7, "disagree": 0}, "on_each_pair's_order": {"agree": 21, "disagree": 0}, "mean_difference": -0.0843, "mean_absolute_difference_as_percent_of_the_mean_size": 6.3, "mean_absolute_difference_in_changes_between_members_as_percent_of_their_mean_size": 10.9}}}, {"quantity": "the polar phase's d33 with its plane clamped, in pm/V", "methods_and_checks": ["DFT, for one domain at 0 K, from structures that the learned potential PET-MAD proposed. Each functional has its own relaxations. Signs are for an axis along the polarisation, as counted from the fluorite structure. This quantity wasn't checked against measurements in HfO2 or ZrO2."], "members": [{"member": "-3%", "r²SCAN+rVV10": -1.26, "r²SCAN": -0.77, "PBEsol": -1.12, "LDA": -1.65}, {"member": "-2%", "r²SCAN+rVV10": -2.13, "r²SCAN": -1.66, "PBEsol": -2.01, "LDA": -2.47}, {"member": "-1%", "r²SCAN+rVV10": -2.98, "r²SCAN": -2.54, "PBEsol": -2.89, "LDA": -3.3}, {"member": "0%", "r²SCAN+rVV10": -3.88, "r²SCAN": -3.49, "PBEsol": -3.83, "LDA": -4.16}, {"member": "1%", "r²SCAN+rVV10": -4.89, "r²SCAN": -4.56, "PBEsol": -4.87, "LDA": -5.12}, {"member": "2%", "r²SCAN+rVV10": -6.04, "r²SCAN": -5.87, "PBEsol": -6.06, "LDA": -6.19}, {"member": "3%", "note": "Its own record lists a doubt. The polar phase's softest strain has a modulus of 52 GPa in r²SCAN+rVV10, 32 GPa in r²SCAN, 48 GPa in PBEsol and 66 GPa in LDA, so the constants d that involve it are uncertain.", "r²SCAN+rVV10": -7.51, "r²SCAN": -8.03, "PBEsol": -7.59, "LDA": -7.46}], "agreement": {"margin": 0.05, "all methods": {"on_each_member's_sign": {"agree": 7, "disagree": 0}, "on_each_pair's_order": {"agree": 21, "disagree": 0}}, "r²SCAN against r²SCAN+rVV10": {"on_each_member's_sign": {"agree": 7, "disagree": 0}, "on_each_pair's_order": {"agree": 21, "disagree": 0}, "mean_difference": 0.253, "mean_absolute_difference_as_percent_of_the_mean_size": 9.8, "mean_absolute_difference_in_changes_between_members_as_percent_of_their_mean_size": 13.1}, "PBEsol against r²SCAN+rVV10": {"on_each_member's_sign": {"agree": 7, "disagree": 0}, "on_each_pair's_order": {"agree": 21, "disagree": 0}, "mean_difference": 0.0457, "mean_absolute_difference_as_percent_of_the_mean_size": 1.8, "mean_absolute_difference_in_changes_between_members_as_percent_of_their_mean_size": 3.5}, "LDA against r²SCAN+rVV10": {"on_each_member's_sign": {"agree": 7, "disagree": 0}, "on_each_pair's_order": {"agree": 21, "disagree": 0}, "mean_difference": -0.237, "mean_absolute_difference_as_percent_of_the_mean_size": 6.1, "mean_absolute_difference_in_changes_between_members_as_percent_of_their_mean_size": 6.3}}}, {"quantity": "the tetragonal phase's static permittivity normal to the film, with its fourfold axis along the film's normal", "methods_and_checks": ["DFT, for one domain at 0 K, from structures that the learned potential PET-MAD proposed. Each functional has its own relaxations. Against measurements, the static permittivity of stress-free cells in r²SCAN+rVV10 had errors of −31 to +145% (8 values) in HfO2 and its alloys and −11 to +27% (6 values) in ZrO2 and its alloys."], "members": [{"member": "-3%", "r²SCAN+rVV10": 17.1, "r²SCAN": 17.1, "PBEsol": 18.4, "LDA": 18.7}, {"member": "-2%", "r²SCAN+rVV10": 17.3, "r²SCAN": 17.2, "PBEsol": 18.5, "LDA": 18.8}], "agreement": {"margin": 0.2, "all methods": {"on_each_member's_sign": {"agree": 2, "disagree": 0}, "on_each_pair's_order": {"agree": 0, "disagree": 0, "too_close_to_tell": 1}}, "r²SCAN against r²SCAN+rVV10": {"on_each_member's_sign": {"agree": 2, "disagree": 0}, "on_each_pair's_order": {"agree": 0, "disagree": 0, "too_close_to_tell": 1}, "mean_difference": -0.05, "mean_absolute_difference_as_percent_of_the_mean_size": 0.3, "mean_absolute_difference_in_changes_between_members_as_percent_of_their_mean_size": null}, "PBEsol against r²SCAN+rVV10": {"on_each_member's_sign": {"agree": 2, "disagree": 0}, "on_each_pair's_order": {"agree": 0, "disagree": 0, "too_close_to_tell": 1}, "mean_difference": 1.25, "mean_absolute_difference_as_percent_of_the_mean_size": 7.3, "mean_absolute_difference_in_changes_between_members_as_percent_of_their_mean_size": null}, "LDA against r²SCAN+rVV10": {"on_each_member's_sign": {"agree": 2, "disagree": 0}, "on_each_pair's_order": {"agree": 0, "disagree": 0, "too_close_to_tell": 1}, "mean_difference": 1.55, "mean_absolute_difference_as_percent_of_the_mean_size": 9.0, "mean_absolute_difference_in_changes_between_members_as_percent_of_their_mean_size": null}}}, {"quantity": "the monoclinic phase's static permittivity normal to the film, with its long axis (when stress-free) along the film's normal and its twofold axis in the film's plane", "methods_and_checks": ["DFT, for one domain at 0 K, from structures that the learned potential PET-MAD proposed. Each functional has its own relaxations. Against measurements, the static permittivity of stress-free cells in r²SCAN+rVV10 had errors of −31 to +145% (8 values) in HfO2 and its alloys and −11 to +27% (6 values) in ZrO2 and its alloys."], "members": [{"member": "-3%", "r²SCAN+rVV10": 15.0, "r²SCAN": 15.2, "PBEsol": 15.5, "LDA": 14.9}, {"member": "-2%", "r²SCAN+rVV10": 15.1, "r²SCAN": 15.4, "PBEsol": 15.6, "LDA": 14.9}, {"member": "-1%", "r²SCAN+rVV10": 15.2, "r²SCAN": 15.5, "PBEsol": 15.8, "LDA": 15.0}, {"member": "0%", "r²SCAN+rVV10": 15.4, "r²SCAN": 15.8, "PBEsol": 16.1, "LDA": 15.2}, {"member": "1%", "r²SCAN+rVV10": 15.8, "r²SCAN": 16.2, "PBEsol": 16.4, "LDA": 15.5}], "agreement": {"margin": 0.2, "all methods": {"on_each_member's_sign": {"agree": 5, "disagree": 0}, "on_each_pair's_order": {"agree": 6, "disagree": 0, "too_close_to_tell": 4}}, "r²SCAN against r²SCAN+rVV10": {"on_each_member's_sign": {"agree": 5, "disagree": 0}, "on_each_pair's_order": {"agree": 6, "disagree": 0, "too_close_to_tell": 4}, "mean_difference": 0.32, "mean_absolute_difference_as_percent_of_the_mean_size": 2.1, "mean_absolute_difference_in_changes_between_members_as_percent_of_their_mean_size": 26.3}, "PBEsol against r²SCAN+rVV10": {"on_each_member's_sign": {"agree": 5, "disagree": 0}, "on_each_pair's_order": {"agree": 6, "disagree": 0, "too_close_to_tell": 4}, "mean_difference": 0.58, "mean_absolute_difference_as_percent_of_the_mean_size": 3.8, "mean_absolute_difference_in_changes_between_members_as_percent_of_their_mean_size": 26.3}, "LDA against r²SCAN+rVV10": {"on_each_member's_sign": {"agree": 5, "disagree": 0}, "on_each_pair's_order": {"agree": 6, "disagree": 0, "too_close_to_tell": 4}, "mean_difference": -0.2, "mean_absolute_difference_as_percent_of_the_mean_size": 1.3, "mean_absolute_difference_in_changes_between_members_as_percent_of_their_mean_size": 21.1}}}, {"quantity": "the tetragonal phase's static permittivity normal to the film, with its fourfold axis in the film's plane", "methods_and_checks": ["DFT, for one domain at 0 K, from structures that the learned potential PET-MAD proposed. Each functional has its own relaxations. Against measurements, the static permittivity of stress-free cells in r²SCAN+rVV10 had errors of −31 to +145% (8 values) in HfO2 and its alloys and −11 to +27% (6 values) in ZrO2 and its alloys."], "members": [{"member": "-1%", "r²SCAN+rVV10": 72.1, "r²SCAN": 88.5, "PBEsol": 78.0, "LDA": 59.3}, {"member": "0%", "r²SCAN+rVV10": 91.2, "r²SCAN": 117.8, "PBEsol": 100.1, "LDA": 71.7}, {"member": "1%", "r²SCAN+rVV10": 123.5, "r²SCAN": 176.4, "PBEsol": 139.5, "LDA": 90.4}], "agreement": {"margin": 0.9, "all methods": {"on_each_member's_sign": {"agree": 3, "disagree": 0}, "on_each_pair's_order": {"agree": 3, "disagree": 0}}, "r²SCAN against r²SCAN+rVV10": {"on_each_member's_sign": {"agree": 3, "disagree": 0}, "on_each_pair's_order": {"agree": 3, "disagree": 0}, "mean_difference": 32.0, "mean_absolute_difference_as_percent_of_the_mean_size": 33.4, "mean_absolute_difference_in_changes_between_members_as_percent_of_their_mean_size": 71.0}, "PBEsol against r²SCAN+rVV10": {"on_each_member's_sign": {"agree": 3, "disagree": 0}, "on_each_pair's_order": {"agree": 3, "disagree": 0}, "mean_difference": 10.3, "mean_absolute_difference_as_percent_of_the_mean_size": 10.7, "mean_absolute_difference_in_changes_between_members_as_percent_of_their_mean_size": 19.6}, "LDA against r²SCAN+rVV10": {"on_each_member's_sign": {"agree": 3, "disagree": 0}, "on_each_pair's_order": {"agree": 3, "disagree": 0}, "mean_difference": -21.8, "mean_absolute_difference_as_percent_of_the_mean_size": 22.8, "mean_absolute_difference_in_changes_between_members_as_percent_of_their_mean_size": 39.5}}}, {"quantity": "the monoclinic phase's static permittivity normal to the film, with its long axis (when stress-free) in the film's plane and its twofold axis in the film's plane", "methods_and_checks": ["DFT, for one domain at 0 K, from structures that the learned potential PET-MAD proposed. Each functional has its own relaxations. Against measurements, the static permittivity of stress-free cells in r²SCAN+rVV10 had errors of −31 to +145% (8 values) in HfO2 and its alloys and −11 to +27% (6 values) in ZrO2 and its alloys."], "members": [{"member": "2%", "r²SCAN+rVV10": 20.9, "r²SCAN": 21.4, "PBEsol": 22.1, "LDA": 21.0}, {"member": "3%", "r²SCAN+rVV10": 20.9, "r²SCAN": 21.3, "PBEsol": 22.0, "LDA": 20.9}], "agreement": {"margin": 0.2, "all methods": {"on_each_member's_sign": {"agree": 2, "disagree": 0}, "on_each_pair's_order": {"agree": 0, "disagree": 0, "too_close_to_tell": 1}}, "r²SCAN against r²SCAN+rVV10": {"on_each_member's_sign": {"agree": 2, "disagree": 0}, "on_each_pair's_order": {"agree": 0, "disagree": 0, "too_close_to_tell": 1}, "mean_difference": 0.45, "mean_absolute_difference_as_percent_of_the_mean_size": 2.2, "mean_absolute_difference_in_changes_between_members_as_percent_of_their_mean_size": null}, "PBEsol against r²SCAN+rVV10": {"on_each_member's_sign": {"agree": 2, "disagree": 0}, "on_each_pair's_order": {"agree": 0, "disagree": 0, "too_close_to_tell": 1}, "mean_difference": 1.15, "mean_absolute_difference_as_percent_of_the_mean_size": 5.5, "mean_absolute_difference_in_changes_between_members_as_percent_of_their_mean_size": null}, "LDA against r²SCAN+rVV10": {"on_each_member's_sign": {"agree": 2, "disagree": 0}, "on_each_pair's_order": {"agree": 0, "disagree": 0, "too_close_to_tell": 1}, "mean_difference": 0.05, "mean_absolute_difference_as_percent_of_the_mean_size": 0.2, "mean_absolute_difference_in_changes_between_members_as_percent_of_their_mean_size": null}}}]}